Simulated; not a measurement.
{"series": "Scattering at OsAl(110), with about 8 annealed adsorbed atoms on each nm²", "what_changes": "the element", "about": "These values are gathered from the members' own records, and the series may have further members that aren't given here. A pair of members is compared in the methods that have both. The methods disagree on it if two put it in opposite orders, each by more than any stated margin, and it's otherwise too close to tell if one is within that margin. Signs are counted likewise. A percentage is null where the mean size is within the margin. Agreement between methods doesn't show that they're right.", "quantities": [{"quantity": "drift_lost", "methods_and_checks": ["Plane-wave PAW DFT in the DFT code gave the probabilities with which the face reflects each Bloch state at the Fermi level of a half-infinite crystal into each other one. Boltzmann's equation then gave what that costs a current along the face, with the crystal's own band velocities and one mean free path for all states. Nothing is fitted. Structures were relaxed in r²SCAN (with rVV10 under a sheet), in cells about 1 nm wide, but for steps and ordered layers. A learned potential first relaxed any defects and roughness, and annealed or melted any cover that was laid at random, which may have ordered. All methods share those structures. Faces and their endings were chosen by their geometry, and not by their energies. drift_lost is 0 for a face that keeps every electron's velocity along it, and 1 for a diffuse one, and it passes 1 where electrons are turned back. One minus it is the specularity that gives a thick film the same resistivity under Fuchs' boundary condition on this crystal's own Fermi surface. That isn't the one that the free-electron formula would fit, nor the share that keeps its wavevector. The added resistivity times the thickness is for one such face on a film that is much thicker than the mean free path, and doesn't depend on that path. Both are means over the current's directions in the face, unless one is named. A point defect's cross-section is the rise in drift_lost over the flat bare face's, times the area for each defect. The atoms are frozen. Left out are roughness on scales beyond the cell, any conduction by surface states or by a covering layer itself, collisions while an electron lingers at the face, and a thin film's own quantised bands. This method missed its lab check. The main method differed from 14 measured rises in resistivity of thin single-crystal films, of 6 elemental metals, by a factor of 1.8 on average (all too low), with a guessed roughness or cover and the other face diffuse. In the one magnet it was over fourfold too low. It differed from 12 measured effects of covering or roughening a face by a factor of 2.0 on average, and on differences between one metal's covers did hardly better than predicting none. Nearly all of those measurements are from one laboratory. No compound has a firm check. Earlier calculations of scattering at faces missed too. For adsorbates in eight small cells, a cutoff of 570 eV, a thicker slab and a denser self-consistent mesh each moved drift_lost by at most 1.5%, four times the summed k-points by at most 3% (but one bare face's by 7%), and a deeper and finer relaxation by at most 6%. Cells 1.5 times as wide moved it by at most 3% for four rough faces and by +13% for an oxidised one, and raised four lone adsorbates' cross-sections by 0 to 23%. A smearing of 0.2 eV can itself change a face's reflections. Quantum wave packets, in tight-binding models fitted to DFT, were run on wide unrelaxed films 4 to 10 nm thick, with a lifetime of 15 fs. Their rise over the bulk's resistivity was the following multiple of this model's for the same finite film: 1.07 to 1.4 for rough Cu(111) and Cu(100), 1.4 to 1.6 for rough Rh(111), 1.6 to 2.4 for rough Mo(100), 0.8 to 0.9 for flat Cu(111), 1.2 to 1.3 for flat Rh(111), and 1.6 to 1.9 for flat Mo(100). On flat Cu(100) they gave a rise of 2 to 4%, where this model gives under 0.5%."], "members": [{"member": "flat and bare", "note": "In this cell the flat bare face is reconstructed, with its outermost atoms 0.16 Å rms off the crystal's period. It may differ in another cell or when warm.", "r²SCAN": 0.579, "PBEsol": 0.578, "LAK": 0.556, "PBEsol+SOC": 0.474}, {"member": "about 8 O atoms on each nm², laid at random and annealed", "note": "In this cell the flat bare face is reconstructed, with its outermost atoms 0.16 Å rms off the crystal's period. It may differ in another cell or when warm. Its two samples' drift_lost differs by 0.09.", "r²SCAN": 0.659, "PBEsol": 0.677, "LAK": 0.654, "PBEsol+SOC": 0.63}], "agreement": {"margin": 0.02, "all methods": {"on_each_member's_sign": {"agree": 2, "disagree": 0}, "on_each_pair's_order": {"agree": 1, "disagree": 0}}, "PBEsol against r²SCAN": {"on_each_member's_sign": {"agree": 2, "disagree": 0}, "on_each_pair's_order": {"agree": 1, "disagree": 0}, "mean_difference": 0.0085, "mean_absolute_difference_as_percent_of_the_mean_size": 1.5, "mean_absolute_difference_in_changes_between_members_as_percent_of_their_mean_size": 23.8}, "LAK against r²SCAN": {"on_each_member's_sign": {"agree": 2, "disagree": 0}, "on_each_pair's_order": {"agree": 1, "disagree": 0}, "mean_difference": -0.014, "mean_absolute_difference_as_percent_of_the_mean_size": 2.3, "mean_absolute_difference_in_changes_between_members_as_percent_of_their_mean_size": 22.5}, "PBEsol+SOC against r²SCAN": {"on_each_member's_sign": {"agree": 2, "disagree": 0}, "on_each_pair's_order": {"agree": 1, "disagree": 0}, "mean_difference": -0.067, "mean_absolute_difference_as_percent_of_the_mean_size": 10.8, "mean_absolute_difference_in_changes_between_members_as_percent_of_their_mean_size": 95.0}}}]}